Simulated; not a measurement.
{"formula": "Cd2SeS", "space_group": "I-42d", "property": "second-order optical susceptibility", "method": {"name": "r²SCAN perturbation theory to third order, for the electrons at low frequency with the ions held, on the structure from r²SCAN+rVV10", "program": "The DFT code, with our own scripts for the figures over directions", "known_error": "In our tests on CdTe, ZnGeP₂, GaAs and ZnO, whose gaps in r²SCAN are under 1.5 eV, the largest entries were 1.2, 1.2, 1.35 and 3.2 times those measured with infrared light (ZnO's by Zu et al., arXiv:2304.14532), and a smaller entry was far rougher."}, "notes": ["The response has local fields but no excitons, and keeps r²SCAN's own gap, which is about 1.3 eV on its k-mesh, though a mesh can miss the band edges.", "d is half of χ⁽²⁾, in Voigt's notation with x, y and z along a, b and c. Symmetry, and Kleinman's at low frequency, gives the entries that aren't listed, and all change sign in the inverted crystal.", "A powder's d is Kurtz and Perry's root mean square over orientations, which ignores phase matching. The largest d is a size, without its sign.", "A direction in square brackets is a lattice vector's.", "The remaining notes are on the crystal's structure and ground state.", "The gap in r²SCAN+rVV10 is typically 20 to 30% too narrow, by our tests."], "structure": {"cell": {"a": 5.976, "c": 11.94}, "sites": [["Cd", "8d", 0.2646, 0.25, 0.125], ["Se", "4a", 0, 0, 0], ["S", "4b", 0, 0, 0.5]], "relaxed_in": "r²SCAN+rVV10", "starting_structure": "a calculated one from the Alexandria database"}, "values": {"powder_d_pm_per_V": 19.1, "largest_d_with_pump_and_harmonic_polarised_alike_pm_per_V": 26.1, "light_polarised_for_that_d": "along [221]", "d_pm_per_V": {"d14": -22.6}, "refractive_indices_for_light_polarised": {"across c": 2.446, "along c": 2.451}, "miller_ratio_pm_per_V": 0.153}, "measured": ["Measured on Cd2SeS (alloy, P63mc): refractive index 2.35 (film, transmission)."], "ground_state": {"method": "r²SCAN+rVV10", "program": "dft", "energy_above_hull_meV_per_atom": 4, "magnetic_order": "none"}, "notes_on_the_results": {"notes": ["Miller's ratio is the powder's d over the cube of the mean linear susceptibility. The run bounds its own numerical error at 0.01 pm/V in an entry of d."]}, "run_times": {"this_property": ["r²SCAN DFPT Raman tensors and χ⁽²⁾ with their ground state (8 atoms, 4×4×4 k-mesh, 8×8×8 k-mesh for the density and further k-points of its own for the field's response): 4.7 min on 16 vCPUs (AMD EPYC)."]}}